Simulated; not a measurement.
{"formula": "MnCuAl2", "space_group": "P4/mmm", "property": "altermagnetism and spin splitting", "method": {"name": "r²SCAN", "program": "dft", "known_error": "Its classing of a given order agreed with a second analysis for all 137 antiferromagnets in our tests, so it is as sure as the calculated order and structure."}, "notes": ["These values belong to the calculated collinear order, which may well not be the real one, and another order would have others.", "The remaining notes are on the crystal's structure and ground state.", "r²SCAN can give a metal moments that are too large, or that the real one lacks, and can choose the wrong order."], "values": {"is_altermagnet": false, "largest_spin_moment_within_a_sphere_μB": 3.05}, "structure": {"cell": {"a": 2.811, "c": 6.75}, "sites": [["Mn", "1a", 0, 0, 0], ["Cu", "1b", 0, 0, 0.5], ["Al", "2h", 0.5, 0.5, 0.2576]], "relaxed_in": "r²SCAN", "starting_structure": "a calculated one from the Materials Project"}, "ground_state": {"method": "r²SCAN", "program": "dft", "energy_above_hull_meV_per_atom": 0, "magnetic_order": "antiferromagnetic"}, "notes_on_the_results": {"notes": ["In the calculated order, spins are parallel out to 6.28 Å, and opposed in all of the Mn–Mn pairs at 6.75 Å and in all at 7.31 Å. The real crystal's pattern can be another.", "It isn't an altermagnet, since a translation takes one spin's atoms to the other's, which makes the two spins' bands the same at every k-point. None of the orders that were searched is one."]}}